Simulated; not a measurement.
{"material": "amorphous Hf₀.₅Ti₀.₅O₁.₄₅N₀.₃₆ on GaN", "family": "amorphous insulators on GaN and silicon carbide", "design": {"channel": "GaN", "host": "Hf", "guest": "Ti", "share": 0.5, "nitrogen": 0.2}, "what": "one cell of amorphous Hf₀.₅Ti₀.₅O₁.₄₅N₀.₃₆", "formula": "Hf19Ti19N14O55", "method": "Quenched from the melt with the learned potential PET-MAD, which also gave the vibrations, and relaxed with its cell in r²SCAN (our DFT code). The gap with vibrations is from one snapshot, so its difference from the gap at rest is noisy. A gap is at Γ. It passes over one filled level for every 20 anions, and up to as many empty ones that are spread over fewer than ten atoms. The optical permittivity is from r²SCAN in VASP.", "check_against_measurements": {"summary": "Barriers for holes were compared with 18 photoemission values from three groups, mostly of simple oxides on GaN. A change of insulator within one group's values was 0.63 eV off, against 1.03 eV for predicting no change, but among the metal oxides alone it was hardly better than predicting no change. Barriers for electrons failed the same check (1.6 eV off, no better than no change), and oxynitrides, the interface's own dipole and the other properties are unchecked.", "properties": {"barrier for holes": {"bar": "missed, with an error in a change of 0.63 eV, where 0.5 was allowed and predicting no change gives 1.03", "least_change_taken_as_resolved": "0.65 eV"}}, "failed": {"barrier for electrons": "an error in a change of 1.63 eV, against a bar of 0.50 and 1.60 for predicting no change"}}, "known_limit": "Against 12 measured cases on GaN and SiC, ten of this method's conduction edges were within about 0.8 eV, as often high as low. MgO's was about 3 eV too low, and that of an oxide of Al and Ti 1.5 eV too high. So a change in the barrier for electrons between insulators was no better than predicting none.", "caveats": ["By our own rule, a cell is partly crystallised if its cations' strongest Bragg peak is over half a perfect crystal's. Glassy ones have 0.15 to 0.4 of it, and some lie between.", "The hybrid's gaps of these glasses can miss those of real films by about 2 eV either way. Silica's is 9.9 eV against a measured 8.9 (Afanas'ev and Stesmans, 2000), and MgO's barriers on GaN are 2.3 eV for holes and 0.1 for electrons, against a measured 1.2 and 2.8 (Supardan and colleagues, 2019)."], "quench_ps": 14.7, "partly_crystallised": false, "density_g_cm3": 6.5, "optical_permittivity_zz": 5.207, "gap_ev": {"r2scan": 2.822, "hse06": 3.852, "dielectric_dependent_pbe0": 4.105, "dielectric_dependent_pbe0_with_vibrations": 4.02}, "cations": {"Hf": {"anions_around": 6.263, "median_bond_angstrom": 2.134}, "Ti": {"anions_around": 5.263, "median_bond_angstrom": 1.94}}, "largest_force_left_ev_angstrom": 0.042, "structure_from_learned_potential": {"lattice_angstrom": [[11.11, 0.0, 0.0], [0.0, 11.11, 0.0], [0.0, 0.0, 11.11]], "sites_fractional": [["Hf", 0.8191, 0.2801, 0.9888], ["O", 0.5026, 0.0251, 0.3249], ["O", 0.0428, 0.4429, 0.2214], ["Hf", 0.3442, 0.7494, 0.5669], ["O", 0.4319, 0.8969, 0.5121], ["O", 0.5918, 0.4296, 0.2584], ["O", 0.3751, 0.4937, 0.3249], ["Ti", 0.9583, 0.7804, 0.0378], ["O", 0.0134, 0.9099, 0.1117], ["O", 0.4596, 0.0015, 0.0688], ["O", 0.5063, 0.778, 0.977], ["O", 0.9018, 0.3405, 0.4199], ["O", 0.3277, 0.6469, 0.1305], ["N", 0.8345, 0.719, 0.1595], ["Ti", 0.8186, 0.9584, 0.5121], ["Hf", 0.5419, 0.5969, 0.3458], ["Ti", 0.421, 0.7909, 0.8306], ["O", 0.6453, 0.4548, 0.7179], ["Hf", 0.2202, 0.5293, 0.2303], ["Ti", 0.3966, 0.0965, 0.7494], ["O", 0.6725, 0.1995, 0.3153], ["Hf", 0.1461, 0.4429, 0.6453], ["Ti", 0.7566, 0.5407, 0.8158], ["Ti", 0.5576, 0.8824, 0.3978], ["O", 0.6651, 0.7414, 0.3843], ["O", 0.4336, 0.1176, 0.582], ["O", 0.53, 0.2264, 0.7735], ["Ti", 0.4329, 0.3369, 0.2278], ["N", 0.2906, 0.6871, 0.891], ["O", 0.0226, 0.2612, 0.6376], ["O", 0.2852, 0.8308, 0.7231], ["N", 0.8017, 0.4176, 0.1232], ["Hf", 0.605, 0.0839, 0.1671], ["Hf", 0.1508, 0.1903, 0.9015], ["O", 0.2121, 0.6279, 0.6213], ["Ti", 0.2983, 0.0289, 0.0571], ["O", 0.6192, 0.8888, 0.1732], ["N", 0.021, 0.1699, 0.2638], ["N", 0.2363, 0.0031, 0.9053], ["Ti", 0.3333, 0.5562, 0.982], ["Hf", 0.2768, 0.0183, 0.5009], ["O", 0.0003, 0.6052, 0.0429], ["Hf", 0.4871, 0.5071, 0.635], ["Hf", 0.426, 0.814, 0.1468], ["Ti", 0.095, 0.2721, 0.1654], ["Ti", 0.302, 0.3449, 0.4467], ["O", 0.2413, 0.1857, 0.4427], ["Hf", 0.0472, 0.2067, 0.4504], ["N", 0.3338, 0.4052, 0.5988], ["O", 0.2568, 0.3403, 0.2316], ["Ti", 0.1576, 0.7048, 0.7784], ["Ti", 0.6735, 0.286, 0.7175], ["Hf", 0.0598, 0.7357, 0.5029], ["O", 0.4906, 0.2225, 0.1278], ["Ti", 0.8338, 0.739, 0.335], ["O", 0.8761, 0.7977, 0.5233], ["O", 0.8048, 0.2088, 0.7949], ["O", 0.7396, 0.1365, 0.064], ["O", 0.2699, 0.9026, 0.1566], ["O", 0.8407, 0.9758, 0.6915], ["N", 0.6567, 0.9761, 0.5015], ["O", 0.2167, 0.8315, 0.4738], ["N", 0.1357, 0.3826, 0.4614], ["O", 0.6377, 0.3483, 0.9451], ["N", 0.6795, 0.2629, 0.5567], ["O", 0.4482, 0.4349, 0.0614], ["N", 0.0112, 0.2783, 0.0066], ["O", 0.0773, 0.5605, 0.7849], ["O", 0.4727, 0.6822, 0.7167], ["Ti", 0.0014, 0.4834, 0.4097], ["N", 0.0633, 0.8231, 0.6741], ["O", 0.5832, 0.6425, 0.1617], ["Ti", 0.9206, 0.1416, 0.6934], ["O", 0.0292, 0.0786, 0.8074], ["O", 0.3433, 0.2131, 0.8851], ["O", 0.4512, 0.2704, 0.3768], ["O", 0.9011, 0.1092, 0.5245], ["O", 0.1306, 0.6071, 0.3628], ["O", 0.8138, 0.6678, 0.7366], ["O", 0.0989, 0.0186, 0.4325], ["O", 0.6848, 0.6044, 0.9547], ["O", 0.8211, 0.8291, 0.942], ["O", 0.0031, 0.5574, 0.5561], ["O", 0.1502, 0.351, 0.8131], ["O", 0.8383, 0.9525, 0.3366], ["Hf", 0.0375, 0.4571, 0.9284], ["Hf", 0.5709, 0.1386, 0.4666], ["O", 0.4451, 0.7637, 0.3171], ["N", 0.236, 0.0649, 0.6709], ["O", 0.4463, 0.6222, 0.502], ["N", 0.8657, 0.4339, 0.8668], ["Hf", 0.7233, 0.3587, 0.393], ["O", 0.0421, 0.7883, 0.888], ["Hf", 0.6312, 0.4798, 0.0817], ["Hf", 0.004, 0.9748, 0.2803], ["Ti", 0.4671, 0.3246, 0.9122], ["Hf", 0.8977, 0.8202, 0.7597], ["N", 0.8561, 0.5697, 0.3421], ["O", 0.2059, 0.1681, 0.0804], ["O", 0.4646, 0.9579, 0.791], ["O", 0.2028, 0.4756, 0.033], ["Hf", 0.6861, 0.7668, 0.0551], ["O", 0.6129, 0.4843, 0.4802], ["O", 0.4199, 0.4612, 0.8391], ["Ti", 0.8995, 0.5418, 0.1747], ["Ti", 0.1563, 0.9579, 0.7658], ["O", 0.0025, 0.7939, 0.3364]]}, "structure_after_r2scan": {"lattice_angstrom": [[11.097, -0.214, 0.044], [-0.214, 11.055, -0.128], [0.044, -0.128, 11.204]], "sites_fractional": [["Hf", 0.8152, 0.2757, 0.9824], ["O", 0.4992, 0.0268, 0.3262], ["O", 0.042, 0.4386, 0.2199], ["Hf", 0.3441, 0.7516, 0.5738], ["O", 0.433, 0.8983, 0.5127], ["O", 0.5904, 0.4322, 0.2574], ["O", 0.3732, 0.4963, 0.3247], ["Ti", 0.959, 0.7753, 0.0415], ["O", 0.0202, 0.907, 0.1119], ["O", 0.4517, 0.9976, 0.0682], ["O", 0.5051, 0.775, 0.9794], ["O", 0.9037, 0.3342, 0.4157], ["O", 0.3268, 0.6475, 0.1306], ["N", 0.8346, 0.7134, 0.1622], ["Ti", 0.8175, 0.9525, 0.5103], ["Hf", 0.5396, 0.5992, 0.3462], ["Ti", 0.4232, 0.7962, 0.8343], ["O", 0.647, 0.462, 0.7185], ["Hf", 0.2204, 0.5279, 0.2298], ["Ti", 0.4044, 0.1015, 0.7432], ["O", 0.6722, 0.2079, 0.3106], ["Hf", 0.1435, 0.4392, 0.646], ["Ti", 0.7598, 0.5437, 0.8198], ["Ti", 0.5555, 0.8855, 0.3968], ["O", 0.6651, 0.7458, 0.3829], ["O", 0.4391, 0.1219, 0.5771], ["O", 0.5335, 0.2365, 0.7647], ["Ti", 0.4292, 0.3363, 0.2274], ["N", 0.2885, 0.6851, 0.8907], ["O", 0.0241, 0.2636, 0.6362], ["O", 0.2841, 0.8299, 0.7316], ["N", 0.801, 0.4151, 0.1191], ["Hf", 0.5979, 0.0861, 0.1658], ["Hf", 0.1509, 0.1891, 0.8995], ["O", 0.2069, 0.6301, 0.6216], ["Ti", 0.2893, 0.0265, 0.0617], ["O", 0.6157, 0.893, 0.1738], ["N", 0.0253, 0.1631, 0.2634], ["N", 0.2256, 0.9979, 0.9119], ["Ti", 0.3348, 0.5586, 0.9801], ["Hf", 0.2802, 0.0201, 0.5007], ["O", 0.0035, 0.6027, 0.0459], ["Hf", 0.4915, 0.5148, 0.6334], ["Hf", 0.4211, 0.8164, 0.1488], ["Ti", 0.0922, 0.2685, 0.1629], ["Ti", 0.3044, 0.3496, 0.4488], ["O", 0.2412, 0.1885, 0.4511], ["Hf", 0.0491, 0.2045, 0.4488], ["N", 0.3338, 0.4111, 0.6007], ["O", 0.2536, 0.3393, 0.2299], ["Ti", 0.1539, 0.7029, 0.7815], ["Ti", 0.6824, 0.2953, 0.7118], ["Hf", 0.0578, 0.7335, 0.5056], ["O", 0.4833, 0.219, 0.1314], ["Ti", 0.8333, 0.7321, 0.34], ["O", 0.8745, 0.7912, 0.5152], ["O", 0.8036, 0.2048, 0.7906], ["O", 0.7307, 0.1347, 0.058], ["O", 0.2648, 0.9024, 0.1652], ["O", 0.8385, 0.971, 0.6889], ["N", 0.6582, 0.9842, 0.496], ["O", 0.2169, 0.8322, 0.4832], ["N", 0.1375, 0.3843, 0.4593], ["O", 0.636, 0.3467, 0.9455], ["N", 0.6868, 0.2737, 0.5528], ["O", 0.4467, 0.4324, 0.0586], ["N", 0.0082, 0.2745, 0.0024], ["O", 0.0746, 0.5547, 0.7841], ["O", 0.4749, 0.6902, 0.718], ["Ti", 0.0047, 0.478, 0.4096], ["N", 0.0589, 0.8212, 0.6791], ["O", 0.5824, 0.6416, 0.1633], ["Ti", 0.9203, 0.1382, 0.6925], ["O", 0.0303, 0.0756, 0.8006], ["O", 0.3452, 0.2123, 0.8783], ["O", 0.4486, 0.274, 0.3753], ["O", 0.9047, 0.1032, 0.5254], ["O", 0.1305, 0.6061, 0.3618], ["O", 0.8184, 0.6721, 0.7396], ["O", 0.1025, 0.0163, 0.4325], ["O", 0.6862, 0.6036, 0.9584], ["O", 0.823, 0.8293, 0.9514], ["O", 0.9996, 0.553, 0.5548], ["O", 0.1522, 0.3498, 0.8141], ["O", 0.8445, 0.945, 0.3383], ["Hf", 0.0399, 0.4542, 0.9287], ["Hf", 0.5752, 0.1461, 0.4608], ["O", 0.4447, 0.7641, 0.315], ["N", 0.2449, 0.0629, 0.6733], ["O", 0.4476, 0.6289, 0.5043], ["N", 0.8641, 0.4328, 0.8639], ["Hf", 0.7286, 0.3723, 0.3878], ["O", 0.0412, 0.7841, 0.8907], ["Hf", 0.6304, 0.4784, 0.0826], ["Hf", 0.0108, 0.9651, 0.2824], ["Ti", 0.4677, 0.3302, 0.904], ["Hf", 0.8969, 0.8267, 0.7728], ["N", 0.8495, 0.5591, 0.3432], ["O", 0.2049, 0.1706, 0.0749], ["O", 0.466, 0.9634, 0.7911], ["O", 0.2034, 0.473, 0.0323], ["Hf", 0.6858, 0.7658, 0.0632], ["O", 0.6108, 0.4902, 0.4794], ["O", 0.4241, 0.4682, 0.8381], ["Ti", 0.9011, 0.5375, 0.1753], ["Ti", 0.1586, 0.9543, 0.7647], ["O", 0.006, 0.7867, 0.3369]]}, "run_times": ["r²SCAN and HSE06 on the channel's crystal in our DFT code (4 atoms): 11 s on 16 vCPUs (Intel Xeon).", "melt, quench and vibrations of the glass with PET-MAD, 6 runs (107 atoms): 1,925 to 3,617 s each on 4 vCPUs (AMD EPYC).", "r²SCAN relaxation of the glass in our DFT code, 6 runs (107 atoms): 217 to 420 s each on 16 vCPUs (AMD EPYC).", "levels of the glass in our DFT code, once with HSE06 and twice with dielectric-dependent PBE0, 6 runs (107 atoms): 442 to 1,060 s each on 16 vCPUs (AMD EPYC, Intel Xeon).", "melt and quench of the insulator on the channel with PET-MAD, 10 runs (289 atoms): 718 to 3,308 s each on 16 vCPUs (AMD EPYC, Intel Xeon).", "r²SCAN relaxation of the stack in our DFT code, 10 runs (379 atoms): 534 to 1,065 s each on 16 vCPUs (AMD EPYC, Intel Xeon)."]}